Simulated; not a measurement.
{"formula": "Sc5IrAu4", "space_group": "P4/mmm", "property": "Bader charges", "method": {"name": "r²SCAN, with Bader's analysis of the density", "program": "our DFT code", "known_error": "In our tests on over 100 crystals, our DFT code's and VASP's mean charges of an element differed by 0.01 e in the median, and by about 0.3 e at most, in perchlorates, where our DFT code's match a calculation with all the electrons."}, "notes": ["Sites are numbered by element in the order of the structure's list, and are given only where an element's atoms differ by 0.05 e or more.", "A Bader charge is not an oxidation state: in a salt it's usually smaller, and in an alloy it also counts how the atoms share the space.", "Our own script averages the atoms' charges, and gives any maximum of the density on a bond between two like atoms of a non-metal or metalloid to those atoms.", "Electrons between the atoms, as in an electride, count as an atom's unless the density has a maximum there.", "The values leave out spin–orbit coupling."], "structure": {"cell": {"a": 3.32, "c": 17.054}, "sites": [["Sc", "1a", 0, 0, 0], ["Sc", "2g", 0, 0, 0.2042], ["Sc", "2g", 0, 0, 0.4085], ["Ir", "1d", 0.5, 0.5, 0.5], ["Au", "2h", 0.5, 0.5, 0.1005], ["Au", "2h", 0.5, 0.5, 0.3056]], "relaxed_in": "r²SCAN", "starting_structure": "a calculated one from the Alexandria database"}, "values": {"mean_charges_e": {"Sc": 1.66, "Ir": -1.86, "Au": -1.61}, "charges_of_unlike_sites_e": {"Au1": -1.64, "Au2": -1.57}, "mean_basin_volumes_Å3": {"Sc": 10.7, "Ir": 26.1, "Au": 27.1}}, "ground_state": {"method": "r²SCAN", "program": "our DFT code", "energy_above_hull_meV_per_atom": 15, "magnetic_order": "none"}, "run_times": {"this_property": ["Our DFT code, r²SCAN single point with Bader charges (10 atoms, 484 k-points): 22 s on 4 vCPUs (AMD EPYC)."]}}